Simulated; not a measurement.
{"title": "A matched pair for the selective deposition of Ru: Ru(tmm)(CO)₃, with BuSH as the inhibitor, on TiN(100) and on SiO₂", "precursor": "Ru(tmm)(CO)₃ [tricarbonyl(trimethylenemethane)ruthenium]", "inhibitor": "BuSH [butanethiol]", "co-reactant": "H₂ [hydrogen]", "series": ["Selective deposition: Ru(tmm)(CO)₃ [tricarbonyl(trimethylenemethane)ruthenium], after BuSH [butanethiol], on two surfaces. The first is each member in turn, and the second is amorphous SiO₂ with 4.1 OH per nm²", "Selective deposition: each precursor, after BuSH [butanethiol], on two surfaces. The first is bare TiN(100), and the second is amorphous SiO₂ with 4.1 OH per nm²", "Selective deposition: Ru(tmm)(CO)₃ [tricarbonyl(trimethylenemethane)ruthenium], after each inhibitor, on two surfaces. The first is bare TiN(100), and the second is amorphous SiO₂ with 4.1 OH per nm²"], "method": "Plane-wave PAW DFT, on periodic slabs. Learned potentials quenched any glass and proposed the poses and paths, and r²SCAN+rVV10 refined the lowest, so it gives the structures, bond lengths and charges. The other functionals' energies are single points on those structures, with hybrids only where the slab has a gap. A lower pose or path may exist, and only a few sorts of first reaction were searched. On a layer those were up to three sorts at what is left of the surface, and one attack on the inhibitor.", "known_errors": "Such calculations failed our test of whether they predict a measured selectivity. A kinetic rule, which we fixed beforehand, turned their energies into a call of growth on one surface, on the other, or with no selectivity. It was right for 22 of 50 published cases (44%), where always saying “no selectivity” is right for 25. Of the 25 selective cases it got 6 and had 3 backwards, and it called 9 of the other 25 selective. Where all the functionals agreed it was right for 19 of 38. On 24 further cases it got 11, as does that same guess. This tests the slabs, the energies and that rule together, and says nothing of any one energy's accuracy. The simpler comparisons of rates that are given here weren't tested themselves, and neither they nor the methods' agreement should be read as a forecast of whether or where a film grows. Each surface is one small, ideal patch, which is taken to stay as it is. A rate is that of the most reactive site that was found, however scarce, so a face with few such sites can seem as reactive as one with many. Steps, grain boundaries, dirt, later reactions, the precursor's decomposition in the gas and the growth of nuclei are left out, so a ratio of first steps' rates isn't a film's selectivity. This method's transition states missed our check against measurements: r²SCAN+rVV10 put 18 of 19, mostly of small molecules on silicon and metals, lower against the gas than experiments do, and was off by 0.38 eV on average (76% of their mean size, or 3.7 decades in a rate at 250 °C), and rev-vdW-DF2 by 0.30 eV (59%). A second check judged r²SCAN+rVV10's mean errors by pass marks that we fixed beforehand. Its measurements are mostly of small molecules, and its desorptions mostly of weakly bound ones, near 200 K. The 55 free-energy barriers to desorption from metals were 22% off, mostly too high, which passes, but is no better than guessing one value for all (rev-vdW-DF2 was 30% off, mostly too low, and misses). Without Au and Ag r²SCAN+rVV10's error is 32%, which would miss. The 31 on bare oxides and graphite were 18% off, which passes (rev-vdW-DF2 was 29% off, and misses). The 20 prefactors of desorption were 1.5 decades off, mostly too high, which only just passes, but is no better than guessing one value for all. The 16 free-energy barriers to a first reaction on metals were 26% off, mostly too low, which misses (rev-vdW-DF2 was 26% off, mostly too low, and misses). The 14 free-energy barriers to a layer's decomposition on metals were 51% off, mostly too high, which misses, and is no better than guessing one value for all (rev-vdW-DF2 was 50% off, and misses). The worst was four times too high, in a perfect layer that left its fragments no free site, and 3 more layers gave no value. The 10 chances that a precursor reacts at a collision were 4.2 decades off, too high in 8, which misses, and is no better than guessing one value for all (rev-vdW-DF2 was 4.0 decades off, too high in 8, and misses). About half of those references are our estimates from the dose that saturates a face, whereas the calculation is for its best site. The 12 chances that H₂ or CH₄ reacts at a collision with a metal were 1.6 decades off, too high in 12, which passes (rev-vdW-DF2 was 1.0 decades off, too high in 10, and passes). The 43 full layers' densities were 27% off, which misses. On metals the outcome was right for 42 of 43 molecules that react on heating, and 18 of 27 that leave whole, which misses. Another 5 of its slowest cases hadn't ended. No rate was checked for a precursor of Mo, Ru or Hf, on a native oxide, or for any precursor on a layer. The SiO₂ slab isn't in its lowest form. The values here count from the slab as it was prepared, unless they say otherwise.", "definitions": "Energies are electronic ones, in eV, with no zero-point term. A binding energy, a top and a reaction energy count from the surface and the molecule apart, and are negative where they lie lower. A reaction's top is its highest saddle, or what stands in for one, and its products may lie higher still. Its barrier is that top above the whole molecule's bound state, as it's given. No barrier was searched between that state and the gas or a path's start, so the desorption barrier is taken as the binding's size. A reaction's values are those of the site where its path was followed, and its product may lie lower at another. A table of the fastest reaction's rates takes each method's own fastest at each temperature. But on a layer each reaction's way in from the gas was followed too, and gives the top where it's the harder step. A layer's loss counts from the intact layer, with any co-reactant apart. It's that of one of the better-held molecules, so a weaker one may go sooner, and the last ones later. A method that has no value for it is given r²SCAN+rVV10's in the fates. Those and the uptakes are a freshly dosed layer's, before any co-reactant. A star marks what is bound to the surface, and ·H a molecule or ligand that has taken up a hydrogen.", "rates": {"about": "Rates are by transition-state theory, from each named method's energies on r²SCAN+rVV10's structures, with a value for each temperature. The spread is the range of the methods' logarithms. rev-vdW-DF2 and optB88-vdW are close kin, so their agreement shows little. Gases are ideal, with their translation, rigid rotation, symmetry number and spin. Calculated vibrations are r²SCAN+rVV10's harmonic ones, of the whole molecule and of the surface's light atoms that it engages. A small imaginary one counts as real, and any under 50 cm⁻¹ is raised to that. Estimated vibrations come from a rule of ours, which turns a gas's rigid motions into soft vibrations and is fitted to calculated ones, so their prefactors are only typical ones. On 919 calculated states, most of them outside that fit, it misses the free energy's thermal part by 12% on average (about 13-fold in a rate at 280 °C), and by far more with bulky ligands, so it's shifted to match a like calculated state where there is one. For a bulky precursor that is bonded or reacting on an insulator's layer, that shift instead comes from fits of ours to how tightly its structure is held, made on about 4,000 calculated states. With each face left out in turn, they miss those states' thermal part by 5% on average (about threefold in a rate at 250 °C). They're less sure in the most crowded states, and at a top that is no saddle. On a conductor's layer the same fits are used, and are less sure, since they were made on insulators. They're corrected there by half of their mean miss on the clean face, for that precursor or else for others. Every site is taken to cover 0.2 nm², to match the calculated one, to ignore its neighbours and to trap each molecule that strikes it while it's empty. Desorption follows from that by detailed balance. “At once” marks a constant over kT/h, about 10¹³ s⁻¹, where this theory fails and no spread is given. A reaction's rate is how fast an unreacted site is converted for good, if that were its only reaction. A product can fall back until its by-product leaves, or until a further step uses it up, which is assumed to take a second. Only the time that a site spends unreacted is counted, so a rate can exceed that step's. A layer's group that leaves as a molecule counts as lost only once it's in the gas. An H atom that splits off an arriving molecule on a metal is assumed not to return. The rate includes the wait for a molecule, so it can't exceed the collisions, and methods that all reach that limit may still differ on the barrier. Tunnelling, other conformers and a weakly bound molecule's free gliding are left out, so the spread isn't the whole error. These are single steps on an ideal face, and not rates of growth.", "celsius": [150, 250, 350], "pressures_Pa": {"precursor": 10, "inhibitor": 100, "co-reactant": 100}}, "surfaces": {"TiN(100)": {"is": "bare TiN(100)", "work_function_eV": {"r²SCAN+rVV10": 2.79}}, "SiO₂": {"is": "amorphous SiO₂ with 4.1 OH per nm²", "note": "This is one patch of 1.5 nm² of one glass, whose sites differ from each other and from other patches'. It has strained small rings, and hollows about 5 Å deep.", "its_form_here": "These are the values of another form of the surface, 0.02 eV below the prepared one in r²SCAN+rVV10, to which it relaxed once a molecule was taken off.", "slab's_band_edges_from_the_vacuum_eV": {"r²SCAN+rVV10": {"highest_filled": -7.92, "lowest_empty": -1.73}, "HSE06-D3(BJ)": {"highest_filled": -8.86, "lowest_empty": -1.55}}}}, "precursor_on_the_clean_surfaces": {"TiN(100)": {"cell": "1.16 nm², 104 atoms before the gas, 3×3 k-points and 540 eV", "whole_molecule": {"held_by": "2 bonds between its C and the face's Ti and 3 bonds between its O and the face's Ti", "shortest_distances_Å": {"its C to the face's Ti": 2.13, "its O to the face's Ti": 2.13}, "its_most_stretched_bond": "C–O, by 8%", "bader_charge_of_the_bound_molecule_e": -1.15, "binding_energy_eV": {"r²SCAN+rVV10": -1.53, "rev-vdW-DF2": -1.04, "optB88-vdW": -1.26, "spread": "0.49 eV (32%)"}, "vibrations": "calculated", "desorption": {"log10_prefactor_per_second_at_250_C": 19.3, "log10_rate_constant_per_second": {"r²SCAN+rVV10": [1.7, 5.1, 7.4], "rev-vdW-DF2": [7.6, 9.9, 11.4], "optB88-vdW": [5.0, 7.8, 9.6], "spread": [5.9, 4.8, 4.0]}}}, "fastest_reaction_by_r²SCAN+rVV10_at_250_C": {"equation": "Ru(tmm)(CO)₃ → Ru(tmm)(CO)₂* + CO*", "doubts": ["Some of these results are doubtful; see the notes after them."], "sort": "scission of its Ru–CO bond", "lengths_at_its_top_Å": {"Ru–C, parting": 2.74}, "bader_charge_of_the_gas's_atoms_at_its_end_e": -1.15, "reaction_energy_eV": {"r²SCAN+rVV10": -1.75, "rev-vdW-DF2": -1.32, "optB88-vdW": -1.57, "spread": "0.43 eV (25%)"}, "vibrations": "calculated", "log10_prefactor_per_second_at_250_C": 13.1, "notes_on_the_results": {"doubts": ["By r²SCAN+rVV10 at 250 °C its product mostly falls back, so its rate rests on the assumed further step, and would be higher if that is quicker, as when its parts move apart on the metal or one of them desorbs.", "Its reaction energy is that of a lower form of the product, to which no way was calculated."]}}, "other_reactions": [{"equation": "Ru(tmm)(CO)₃ → RuC₇H₆O₃*, with new covalent bonds", "r²SCAN+rVV10": {"reaction_energy_eV": -1.32}, "notes_on_the_results": {"doubts": ["At 250 °C its product mostly falls back."]}}, {"equation": "Ru(tmm)(CO)₃ → C₇H₅O₃Ru* + H*, by C–H scission, with the H going to the face's N", "r²SCAN+rVV10": {"reaction_energy_eV": 0.11}, "notes_on_the_results": {"doubts": ["At 250 °C its product mostly falls back."]}}]}, "SiO₂": {"cell": "1.45 nm², 101 atoms before the gas, 1×1 k-points and 540 eV", "whole_molecule": {"held_by": "1 hydrogen bond between its O and the face's H", "shortest_distances_Å": {"its O to the face's H": 2.04}, "bader_charge_of_the_bound_molecule_e": 0.04, "binding_energy_eV": {"r²SCAN+rVV10": -0.86, "rev-vdW-DF2": -0.73, "optB88-vdW": -1.06, "HSE06-D3(BJ)": -0.93, "ωB97M-V": -0.89, "spread": "0.33 eV (38%)"}, "vibrations": "calculated", "desorption": {"log10_prefactor_per_second_at_250_C": 17.6, "log10_rate_constant_per_second": {"r²SCAN+rVV10": [8.8, 10.5, 11.6], "rev-vdW-DF2": [10.3, 11.7, 12.7], "optB88-vdW": [6.3, 8.5, 9.9], "HSE06-D3(BJ)": [7.9, 9.8, 11.0], "ωB97M-V": [8.4, 10.2, 11.4], "spread": [4.0, 3.2, 2.8]}}}, "fastest_reaction_by_r²SCAN+rVV10_at_250_C": {"equation": "O–H* + Ru(tmm)(CO)₃ → O–Ru(CO)₃(tmm·H)*", "doubts": ["Some of these results are doubtful; see the notes after them."], "sort": "addition of the face's O–H to its tmm ligand and its Ru", "lengths_at_its_top_Å": {"O–H, parting": 1.51, "H–C, forming": 1.3, "Ru–O, forming": 3.41}, "bader_charge_of_the_gas's_atoms_at_its_end_e": 0.73, "reaction_energy_eV": {"r²SCAN+rVV10": -1.23, "rev-vdW-DF2": -1.05, "optB88-vdW": -1.39, "HSE06-D3(BJ)": -1.19, "ωB97M-V": -1.33, "spread": "0.34 eV (28%)"}, "vibrations": "calculated", "log10_prefactor_per_second_at_250_C": 12.0, "notes_on_the_results": {"doubts": ["By r²SCAN+rVV10 at 250 °C its product mostly falls back, so its rate rests on the assumed further step, and would be higher if that is quicker.", "Its reaction energy is that of a lower form of the product, to which no way was calculated."]}}, "other_reactions": [{"equation": "Ru(tmm)(CO)₃ → Ru(tmm)(CO)₂* + CO", "doubts": ["Some of these results are doubtful; see the notes after them."], "r²SCAN+rVV10": {"reaction_energy_with_the_by_product_in_the_gas_eV": 0.93}, "notes_on_the_results": {"doubts": ["Its saddle is very loose, or another motion's."]}}]}}, "inhibitor_on_the_clean_surfaces": {"TiN(100)": {"cell": "1.16 nm², 104 atoms before the gas, 3×3 k-points and 510 eV", "whole_molecule": {"held_by": "1 bond between its S and the face's Ti", "shortest_distances_Å": {"its S to the face's Ti": 2.68}, "bader_charge_of_the_bound_molecule_e": -0.04, "binding_energy_eV": {"r²SCAN+rVV10": -1.06, "rev-vdW-DF2": -0.93, "optB88-vdW": -1.07, "spread": "0.14 eV (13%)"}, "vibrations": "calculated", "desorption": {"log10_prefactor_per_second_at_250_C": 17.6, "log10_rate_constant_per_second": {"r²SCAN+rVV10": [6.0, 8.3, 9.8], "rev-vdW-DF2": [7.6, 9.6, 10.8], "optB88-vdW": [5.9, 8.2, 9.7], "spread": [1.7, 1.4, 1.1]}}}, "fastest_reaction_by_r²SCAN+rVV10_at_250_C": {"equation": "BuSH → SBu* + H*, by S–H scission, with the H going to the face's N", "doubts": ["Some of these results are doubtful; see the notes after them."], "sort": "scission of its S–H bond at the face's N", "lengths_at_its_top_Å": {"S–H, parting": 1.55, "H–N, forming": 1.45}, "bader_charge_of_the_gas's_atoms_at_its_end_e": -0.27, "vibrations": "calculated and estimated", "log10_prefactor_per_second_at_250_C": 13.4, "notes_on_the_results": {"doubts": ["By r²SCAN+rVV10 at 250 °C its H could return within a second, so its rate holds only if that H is carried off."]}}, "other_reactions": [{"equation": "BuSH → SBu* + H*, by S–H scission, on the face's metal atoms"}, {"equation": "BuSH → SH* + C₄H₉*"}]}, "SiO₂": {"cell": "1.45 nm², 101 atoms before the gas, 1×1 k-points and 540 eV", "whole_molecule": {"held_by": "2 hydrogen bonds between its S and the face's H", "shortest_distances_Å": {"its S to the face's H": 2.17}, "bader_charge_of_the_bound_molecule_e": 0.09, "binding_energy_eV": {"r²SCAN+rVV10": -0.94, "rev-vdW-DF2": -0.9, "optB88-vdW": -1.14, "HSE06-D3(BJ)": -1.03, "ωB97M-V": -0.94, "spread": "0.24 eV (26%)"}, "vibrations": "calculated", "desorption": {"log10_prefactor_per_second_at_250_C": 17.4, "log10_rate_constant_per_second": {"r²SCAN+rVV10": [7.6, 9.5, 10.8], "rev-vdW-DF2": [8.1, 9.9, 11.1], "optB88-vdW": [5.2, 7.5, 9.1], "HSE06-D3(BJ)": [6.5, 8.6, 10.0], "ωB97M-V": [7.6, 9.5, 10.8], "spread": [2.9, 2.4, 2.0]}}}, "fastest_reaction_by_r²SCAN+rVV10_at_250_C": {"equation": "OH* + BuSH → SBu* + H₂O", "sort": "condensation of its S–H with the face's O–H group", "lengths_at_its_top_Å": {"S–H, parting": 1.68, "Si–O, parting": 1.74, "H–O, forming": 1.16, "Si–S, forming": 2.47}, "desorption_barrier_of_the_by_product_eV": {"r²SCAN+rVV10": 0.2, "rev-vdW-DF2": 0.06, "optB88-vdW": 0.13, "HSE06-D3(BJ)": 0.06, "ωB97M-V": 0.17, "spread": "0.14 eV (70%)"}, "vibrations": "calculated", "log10_prefactor_per_second_at_250_C": 11.9}, "other_reactions": [{"equation": "BuSH → SBu* + H*, by S–H scission, opening one of the face's Si–O bonds", "notes_on_the_results": {"doubts": ["At 250 °C its product mostly falls back.", "A path with a saddle 0.12 eV lower was passed over, for its poorer product or its other stages."]}}]}}, "inhibitor_layers": {"TiN(100)": {"form": "a layer of C₄H₉S from BuSH, held by S–Ti bonds (BuSH → C₄H₉S* + ½ H₂)", "doubts": ["Some of these results are doubtful; see the notes after them."], "molecules_in_the_cell": 10, "molecules_per_nm2": 5.6, "height_Å": 7.6, "bonds_to_the_face": {"S–Ti": {"for_each_molecule": 1.8, "mean_Å": 2.59}}, "share_of_the_face_hidden_from_above": 1.0, "widest_opening_from_above_Å": 0.1, "widest_opening_with_one_missing_Å": 0.3, "energy_of_adding_the_first_eV": {"r²SCAN+rVV10": -1.57, "rev-vdW-DF2": -1.33, "optB88-vdW": -1.49, "spread": "0.24 eV (15%)"}, "loss_by_heat": {"equation": "C₄H₉S* → C₄H₉* + S*", "doubts": ["Like thiolates on this face pass their alkyl to a neighbour's S, over far lower tops. No such path was calculated here, so the layer may go sooner than this.", "Some of these results are doubtful; see the notes after them."], "reaction_energy_eV": {"r²SCAN+rVV10": 2.25, "rev-vdW-DF2": 2.47, "optB88-vdW": 2.38, "spread": "0.22 eV (10%)"}, "vibrations": "calculated and estimated", "notes_on_the_results": {"doubts": ["By r²SCAN+rVV10 at 250 °C its product mostly falls back, so its rate of crossing is an upper limit on its decomposing by this path.", "A stretch of its way has no located saddle, and a higher one may lie there.", "In C₄H₉S* → C₄H₉* + S* nothing was followed to the gas. Its products lie where the path ended, which may be far above their lowest places. So the molecule may decompose nearly as fast as it crosses that top.", "The layer is crowded, in that its weakest molecule gains up to 0.6 eV less than a lone one in r²SCAN+rVV10. Any one molecule's loss can relieve that, so a fast loss may only thin the layer."]}}, "loss_by_H₂": {"equation": "C₄H₉S* + H₂ → BuSH + H* (one of its paths)", "doubts": ["Some of these results are doubtful; see the notes after them."], "vibrations": "calculated", "notes_on_the_results": {"doubts": ["A stretch of its way has no located saddle, and a higher one may lie there.", "This is of H₂'s binding. No bound state of the whole molecule was found.", "The layer is crowded, in that its weakest molecule gains up to 0.6 eV less than a lone one in r²SCAN+rVV10. Any one molecule's loss can relieve that, so a fast loss may only thin the layer."]}}, "notes_on_the_results": {"doubts": ["The program warned of the cell with 8 molecules (density in vacuum).", "The program warned of the cell with 10 molecules (density in vacuum).", "The program warned of the cell with 11 molecules (density in vacuum)."]}}, "SiO₂": {"form": "a layer of C₄H₉S from BuSH, held by S–Si bonds, in place of some of the face's OH (BuSH + OH* → C₄H₉S* + H₂O)", "molecules_in_the_cell": 5, "molecules_per_nm2": 3.4, "height_Å": 3.5, "bonds_to_the_face": {"S–Si": {"for_each_molecule": 1.0, "mean_Å": 2.11}}, "share_of_the_face_hidden_from_above": 0.94, "widest_opening_from_above_Å": 1.6, "widest_opening_with_one_missing_Å": 2.4, "face's_protons_left_in_the_cell": {"O–H": 1}, "energy_of_adding_the_first_eV": {"r²SCAN+rVV10": 0.24, "rev-vdW-DF2": 0.19, "optB88-vdW": 0.06, "HSE06-D3(BJ)": 0.06, "ωB97M-V": 0.2, "spread": "0.18 eV (75%)"}, "notes_on_the_results": {"doubts": ["By r²SCAN+rVV10 this form wouldn't be taken up in 100 s at 100 Pa and then stay for a second, between 100 and 300 °C, so the layer may not form.", "At 200 °C, with the inhibitor at 100 Pa and what it gives off at 0.1 Pa, this layer's free energy is about 1.7 eV a cell above that of the clean face, by r²SCAN+rVV10 and a lone molecule's thermal terms. So it would fill only with more of the inhibitor, or less of that gas."]}}}, "precursor_on_a_full_layer": {"TiN(100)": {"cell": "1.78 nm², with 300 atoms in the slab and its layer, 2×2 k-points and a cutoff of 540 eV", "not_searched": ["The clean face's reaction Ru(tmm)(CO)₃ → C₇H₅O₃Ru* + H*, by C–H scission, with the H going to the face's N wasn't searched here.", "The clean face's reaction Ru(tmm)(CO)₃ → RuC₇H₆O₃*, with new covalent bonds wasn't searched here."], "whole_molecule": {"held_by": "no bond or hydrogen bond, going by distances", "shortest_distances_Å": {"its O to an inhibitor's H": 2.55}, "height_of_its_Ru_above_the_undisturbed_layer's_highest_heavy_atom_Å": 3.9, "bader_charge_of_the_bound_molecule_e": -0.01, "binding_energy_eV": {"r²SCAN+rVV10": -0.3, "rev-vdW-DF2": -0.25, "optB88-vdW": -0.41, "spread": "0.16 eV (53%)"}, "vibrations": "estimated", "desorption": {"log10_rate_constant_per_second": {"r²SCAN+rVV10": ["at once", "at once", "at once"], "rev-vdW-DF2": ["at once", "at once", "at once"], "optB88-vdW": ["at once", "at once", "at once"]}}}, "notes_on_the_results": {"doubts": ["The search met a form of the layer that lies 0.61 eV below the one that it was given, and its energies count from that."]}}, "SiO₂": "It wasn't calculated, since this layer isn't shown to stay at any of these temperatures, by any of the methods."}, "precursor_on_a_layer_with_one_molecule_missing": {"TiN(100)": {"cell": "1.78 nm², with 286 atoms in the slab and its layer, 2×2 k-points and a cutoff of 540 eV", "not_searched": ["The clean face's reaction Ru(tmm)(CO)₃ → C₇H₅O₃Ru* + H*, by C–H scission, with the H going to the face's N wasn't searched here.", "The clean face's reaction Ru(tmm)(CO)₃ → RuC₇H₆O₃*, with new covalent bonds wasn't searched here."], "whole_molecule": {"held_by": "no bond or hydrogen bond, going by distances", "shortest_distances_Å": {"its O to an inhibitor's H": 2.49}, "height_of_its_Ru_above_the_undisturbed_layer's_highest_heavy_atom_Å": 2.3, "bader_charge_of_the_bound_molecule_e": -0.01, "binding_energy_eV": {"r²SCAN+rVV10": -0.45, "rev-vdW-DF2": -0.38, "optB88-vdW": -0.6, "spread": "0.22 eV (49%)"}, "vibrations": "estimated", "desorption": {"log10_rate_constant_per_second": {"r²SCAN+rVV10": ["at once", "at once", "at once"], "rev-vdW-DF2": ["at once", "at once", "at once"], "optB88-vdW": [11.7, 12.8, "at once"]}}}, "notes_on_the_results": {"doubts": ["The search met a form of the layer that lies 0.19 eV below the one that it was given, and its energies count from that."]}}, "SiO₂": "It wasn't calculated, since this layer isn't shown to stay at any of these temperatures, by any of the methods."}, "comparison": {"about": "These are calculated steps on ideal slabs, and no forecast of whether or where a film grows, even where the methods agree. A rule that we built on such steps called 22 of 50 published cases of selective deposition rightly (44%), where always saying “no selectivity” gets 25. What follows comes from the same states as the rates above. The precursor's uptake is how often an empty site gains it for at least a second. Where the bound molecule stays that long, every collision is assumed to count, less any that a calculated saddle before that state turns back. Otherwise it's the collisions times the chance of its likeliest reaction that leaves its central atom there. It has a range where a product can fall back or carry that atom off, or where the whole molecule, if it ignored its neighbours, would fill most sites but leaves within a second, as the further step that uses that state up takes a second or no time. Where r²SCAN+rVV10 has a by-product leave within that second, its calculated exit is the further step, and gives no range. By our own criterion the inhibitor stays where a lone molecule takes the layer's form within 100 s at 100 Pa, and then can't return to the gas within a second. A form that loses an H to a metal, or an acidic one to a bare metallic nitride's N or a metal's adsorbed O (whose hop to the metal is assumed), stays instead unless it's over 0.2 eV uphill in free energy, with that H adsorbed or gone as H₂ at 0.1 Pa, and always where we lack the H's energy. The layer is then taken to be complete, unless heat removes one of its molecules, or takes one over the top of a scission on a metal (other than a β hydrogen's), within a second, which may only thin it, and the precursor then has no rate. Nor has it where a form that wouldn't last crosses such a top, or loses one of two fragments other than H, sooner than it returns to the gas. Otherwise, where no form stays the surface is taken to be clean, though a few molecules may still break there, and where only another form does, whose layer wasn't calculated, the precursor has no rate. A layer is full by our own cut-off on what a further molecule gains, and a missing molecule's site is as it was before the inhibitor came. Further bonds, cross-links and reactions of a molecule's leftover ligands are left out, and only a few sorts of loss were searched. A form that has given off a by-product is assumed not to return, though on a hydroxylated oxide it might, by taking a neighbouring OH's proton.", "the_inhibitor's_fate": {"TiN(100)": {"note": "These leave out a possible way of decomposing, which wasn't searched.", "r²SCAN+rVV10": ["stays", "stays", "stays"], "rev-vdW-DF2": ["stays", "stays", "stays"], "optB88-vdW": ["stays", "stays", "stays"]}, "SiO₂": {"r²SCAN+rVV10": ["reacts too slowly to stay", "reacts too slowly to stay", "reacts too slowly to stay"], "rev-vdW-DF2": ["reacts too slowly to stay", "reacts too slowly to stay", "reacts too slowly to stay"], "optB88-vdW": ["reacts too slowly to stay", "reacts too slowly to stay", "reacts too slowly to stay"], "HSE06-D3(BJ)": ["reacts too slowly to stay", "reacts too slowly to stay", "reacts too slowly to stay"], "ωB97M-V": ["reacts too slowly to stay", "reacts too slowly to stay", "reacts too slowly to stay"]}}, "log10_of_the_precursor's_uptake_on_TiN(100)_over_that_on_SiO₂": {"without the inhibitor": {"r²SCAN+rVV10": [7.6, "6.8 to 8.0", "3.2 to 9.5"], "rev-vdW-DF2": ["5.3 to 7.1", "2.6 to 7.3", "0.3 to 8.0"], "optB88-vdW": [4.2, "1.8 to 5.7", "-0.4 to 6.8"], "spread": [3.4, 5.0, 3.6]}}, "at_250_C": {"the inhibitor": "By r²SCAN+rVV10, on TiN(100) the inhibitor stays, and on SiO₂ it reacts too slowly to stay. On TiN(100) the layer's form lasts only if the H that it loses is carried off. On TiN(100) the layer may decompose far sooner than calculated, by a scission that wasn't searched.", "without the inhibitor": "By r²SCAN+rVV10, on TiN(100) the precursor is taken up by reacting (Ru(tmm)(CO)₃ → Ru(tmm)(CO)₂* + CO*), at about 10^3 s⁻¹, or at about 10^4 s⁻¹ if the product of another path (Ru(tmm)(CO)₃ → RuC₇H₆O₃*, with new covalent bonds), which can fall back, is used up at once. On SiO₂ the precursor is taken up by reacting (O–H* + Ru(tmm)(CO)₃ → O–Ru(CO)₃(tmm·H)*), at about 10^-4 s⁻¹. Its calculated uptake is at least tenfold faster on TiN(100) by all 3 methods."}}, "run_times": {"about": "Measured hours of all the calculations that this pair draws on, most of which other records share. A card is a GPU.", "programs": ["dft", "dft", "PET-MAD-S 1.6.0", "simple-dftd3 1.7"], "r²SCAN+rVV10": {"core_hours": 1982.54}, "rev-vdW-DF2": {"core_hours": 165.96}, "optB88-vdW": {"core_hours": 200.11}, "HSE06-D3(BJ)": {"core_hours": 1.42, "card_hours": 0.14}, "ωB97M-V": {"core_hours": 5.22, "card_hours": 0.27}, "searches, and other runs": {"core_hours": 1009.03, "card_hours": 0.25}}}